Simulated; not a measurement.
{"formula": "CsK2Ho(PO4)2", "space_group": "P-3m1", "property": "point defect", "of": {"defect": "Zr on Ho's site"}, "method": {"name": "HSE06 supercell at one k-point, with the atoms held where r²SCAN left them after a search in PBEsol, and corrected for its size", "program": "VASP 6.6.1, with our DFT code for the band gap and the permittivities, and pydefect 0.10.1 for the correction"}, "notes": ["Charges from +1 to −3 were calculated, in a supercell of 56 atoms whose images lie 9.8 Å apart. There, at one mean-value k-point, away from Γ, VASP relaxed 17 defect structures with PBEsol, and then, with r²SCAN, the best at each charge that the defect held. A relaxation stops, often at its first step in the second functional, once it is predicted to gain under 4 meV more in the first or 8 meV in the second, and that gain is counted. One that runs out of steps may have up to 50 meV left. The size correction (after Kumagai and Oba) uses a static permittivity of 8.0 to 8.7 by axis.", "Where Zr has a partly filled d or f shell, its levels are less sure, since its structures and spins come from semilocal functionals, and a hybrid too can misplace such a shell.", "Each charge's spin was chosen at a k-point that splits degenerate levels, and in PBEsol unless another came close there, so a higher one may be the true one. Only the nearest neighbours are listed, so longer bonds may be left out.", "The remaining notes are on the crystal's structure and ground state.", "Ho is calculated as trivalent, with its 4f electrons held in the core, so their moment and levels are left out. Its PAW file is pslibrary's, regenerated with an added f projector that was set by agreement with VASP.", "The gap in r²SCAN is usually too narrow, but the 4f levels that are left out, above all Pr's and Tb's, can really lie inside a wide gap, and make the real one narrower still."], "caution": "Some of these results are doubtful; see the notes after them.", "values": {"host_band_gap_eV": 6.8, "stable_charges": [1, 0, -1], "transition_levels": [{"charges": "+1/0", "above_valence_band_eV": 5.03, "below_conduction_band_eV": 1.77}, {"charges": "0/-1", "above_valence_band_eV": 6.33, "below_conduction_band_eV": 0.47}]}, "structure": {"cell": {"a": 5.651, "c": 7.955}, "sites": [["Cs", "1a", 0, 0, 0], ["K", "2d", "1/3", "2/3", 0.254], ["Ho", "1b", 0, 0, 0.5], ["P", "2d", "1/3", "2/3", 0.7313], ["O", "2d", "1/3", "2/3", 0.9214], ["O", "6i", 0.1849, 0.8151, 0.6624]], "relaxed_in": "r²SCAN", "starting_structure": "a measured one from the Crystallography Open Database"}, "ground_state": {"method": "r²SCAN", "program": "our DFT code", "energy_above_hull_meV_per_atom": 0, "magnetic_order_without_4f_moments": "none"}, "notes_on_the_results": {"notes": ["VASP then ran HSE06 on five of the defect's structures and on the perfect cell, with the atoms held. Those are the states that were stable in r²SCAN or might become so, with any other spin that lay lowest in PBEsol but that neither of the two could hold, and the hybrid hasn't tested any other charge. The valence-band top is the perfect cell's highest level, moved by r²SCAN's step from its k-point to the true top, and the gap of 6.8 eV is HSE06's by our DFT code. The 4f electrons of Ho are held in the core, so any band edge, level or trapping that they would bring is left out.", "As the Fermi level rises through the gap, the defect's charge goes from +1 to 0, then −1. (+1/0) lies 5.03 eV above the valence-band top and 1.77 eV below the conduction-band bottom. (0/−1) lies 6.33 eV above the valence-band top and 0.47 eV below the conduction-band bottom.", "Counting from the valence-band top, the study from r²SCAN's energies, in the same gap, has (+1/0) at 5.10 eV; (0/−1) at 6.27 eV.", "At a charge of +1, it has 6 O at 2.10 Å, where Ho had 6 O at 2.22 Å. At a charge of 0, with one unpaired electron and 93% of the atoms' spin on one Zr, it has 6 O at 2.16 to 2.19 Å, where Ho had 6 O at 2.22 Å. At a charge of −1, with two unpaired electrons and 93% of the atoms' spin on one Zr, it has 6 O at 2.28 to 2.35 Å, where Ho had 6 O at 2.22 Å.", "In HSE06 some of the charge is in a band at a charge of −3, so that state is left out.", "HSE06 often makes so wide a gap too narrow, by a few tenths of an eV or, in the widest, by over 2 eV, so levels may lie further from one edge or both than is given, and one just inside the true gap may be missed."], "on_the_method": {"known_error": "Twenty donors' levels were 0.13 eV from measured ones on average, but the eight deeper than 0.1 eV were 0.3 off and the worst 1.2."}}, "run_times": {"this_property": ["Our DFT code, r²SCAN single point (14 atoms, 48 k-points): 7 s on 4 vCPUs (AMD EPYC).", "Our DFT code, HSE06 single point with band energies (14 atoms, 36 k-points, bands at 1 k-point): 33 s on 16 vCPUs (AMD EPYC).", "Our DFT code, r²SCAN single point with band energies (14 atoms, 100 k-points, bands at 4 k-points): 12 s on 4 vCPUs (AMD EPYC).", "Our DFT code, r²SCAN DFPT Γ-point phonons, permittivity and Born charges with their ground state (14 atoms, 48 k-points): 2.5 min on 16 vCPUs (AMD EPYC).", "pydefect, finite-size charge corrections, 23 runs: 2 to 3 s each on 4 vCPUs, summing to 61 s.", "Its runs, timed or not, include those on the perfect crystal, and the semilocal search for the defect's structures."]}}